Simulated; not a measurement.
{"formula": "GaP", "space_group": "F-43m", "property": "the electronic and static permittivities, Born charges and optical vibrations at Γ", "method": {"name": "the dielectric response, starting from the crystal as relaxed in revPBE+D3", "program": "our DFT code", "run_in": "revPBE+D3", "as_run": ["Our DFT code calculated the response to a field and the vibrations at Γ by perturbation theory in revPBE+D3, for the relaxed crystal. The k-mesh may be coarse for the vibrations. It wasn't refined further, since a small error in their forces would change the static permittivity by under 4%."], "by_quantity": ["birefringence: revPBE+D3, of the electrons alone, at long wavelengths; in size", "refractive index: revPBE+D3, of the electrons alone, at long wavelengths"], "in_general": "Perturbation theory gives the electronic permittivity and, except in most magnets, the Born charges. Where it can't take the ground state's functional, another stands in. Harmonic vibrations give the ions' part. Against measurements, r²SCAN's electronic permittivity was typically 5% off (HSE06's 2%), at worst 31% high or 66% low, and the top frequency 3%. Across 120 crystals, r²SCAN's static permittivity was typically 4% off below 20, and 21% above. Our DFT code gives the electrons' response and force constants. A repeat uses VASP. Our own scripts take slopes where runs give only forces or Berry phases, impose symmetry and sum rules, find the modes, and apply Gonze and Lee's formulas."}, "notes": ["Our DFT code calculated the response to a field and the vibrations at Γ by perturbation theory in revPBE+D3, for the relaxed crystal. The k-mesh may be coarse for the vibrations. It wasn't refined further, since a small error in their forces would change the static permittivity by under 4%."], "values": {"electronic_permittivity": 10.06, "static_permittivity": 12.0, "refractive_index": 3.171, "birefringence": 0, "lowest_optical_vibration_at_Γ_in_cm⁻¹": 367, "highest_vibration_at_Γ_without_the_longitudinal_shift_in_cm⁻¹": 367, "highest_vibration_at_Γ_with_the_longitudinal_shift_in_cm⁻¹": 401}, "structure": {"cell": {"a": 5.42}, "sites": [["Ga", "4a", 0, 0, 0], ["P", "4c", 0.25, 0.25, 0.25]], "relaxed_in": "revPBE+D3", "starting_structure": "a measured one from the Crystallography Open Database"}, "notes_on_the_results": {"notes": ["Electronic permittivity ε∞, with the ions held: 10.06. Well below the gap and above the vibrations, the mean gives a refractive index of 3.171.", "Born charges in e, as means over directions: Ga +2.13, P −2.13.", "Static permittivity, with the ions free and the cell held: 12.0. The ions' part comes from the vibration at 367 cm⁻¹, whose kinetic energy is 69% P and 31% Ga.", "Optical vibrations at Γ, without the longitudinal shift, in cm⁻¹: 367* (×3). Those marked * are infrared-active. With the field that a long polar wave brings, the highest frequency in any direction is 401 cm⁻¹."]}, "run_times": {"this_calculation": ["Our DFT code, revPBE+D3 DFPT Γ-point phonons, permittivity and Born charges with their ground state (2 atoms, 7×7×7 k-mesh, 8×8×8 k-mesh for the field's response in a reduced basis): 10 s on 4 vCPUs (Intel Xeon)."]}}